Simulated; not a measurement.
{"what": "The least recoil energy that knocks MgF off a surface, as in sputtering and in the ion step of plasma atomic layer etching", "surface": "fluorinated MgO(111), with 13.1 bridging F per nm²", "kick": "It's given to the group MgF, led by its Mg, with ligands that it shared with its neighbours, along the outward normal. All its atoms get the same velocity, whereas a real collision usually hits one. Of a recoil of the Mg alone, only 56% would be the motion of the group as a whole, so its threshold could be quite different.", "series": "Other records change the material, its ending, the modifier, its coverage, the kicked atoms or the angle.", "method": "Born–Oppenheimer molecular dynamics in plane-wave PAW DFT, with r²SCAN in VASP, a cutoff of 400 eV and no dipole correction. It has Γ alone, Gaussian smearing of 0.08 eV, whose free energy it follows, and the PAW files F, Mg and O.", "search": "The kicked atoms are given one common velocity, and the rest start still, at 0 K. Velocity Verlet moves them on VASP's forces, with no thermostat and a time step that keeps each move under about 0.1 Å. As bonds stretch, the electrons are solved again from spin-polarised starts, and a lower state is taken. A trial near the threshold then goes back to about where that state became the lower. The energy that it still gains is added to the outward motion of the kicked atoms and their ligands. A trial ends once the leading atom has turned back, or has come clear, with whatever it carries, by 2.5 Å more than the covalent radii's sum and at least 4 Å, or by 0.8 Å less once it's over the whole slab and pulled by under 0.2 eV/Å. One that does neither in 1.6 ps or 700 steps, or that nears the slab's next image, counts as not leaving. One that is clear counts as leaving if it has energy to spare. That is its kinetic energy along the normal, less the binding that remains and the numerical drift of the total energy, of which a hot molecule, or one with atoms that weren't kicked, is charged only its rise's share. The binding comes from the slab and the fragment calculated apart, each neutral and as it stands. Kicks are tried until one that takes it off and one that doesn't lie within 6%. That assumes that a stronger kick never does less, which can fail where the atom runs into others or can take them with it. Where that seemed likely, a weaker kick was tried too.", "limits": "This is one site and one direction, and counts only the first flight. What leaves is taken to be neutral, and the electrons stay in their lowest state that was found. Their total spin is free to change, which a real flight may be too quick for, and would then cost more. There are no vibrations, which would spread the threshold, and no spin–orbit coupling, which would lower it for a heavy open-shell atom. It isn't the ion energy at which sputtering begins, since an ion passes on only part of its energy, and that has to be turned outwards.", "check_against_measurements": "Three thresholds in r²SCAN were checked against electron-beam damage. A threshold's largest part is the energy to free an atom, which was checked by 24 elements' cohesive energies, without zero-point or spin–orbit terms. In r²SCAN those are a mean of 0.36 eV (6%) off, and the differences between elements 0.51 eV (25%), of which 94% have the right sign. The three thresholds meet the marks that were set beforehand, and those differences miss theirs, of 20%. Neither check has a surface of this sort, so it's unchecked.", "slab": "Mg₃₆F₂₄O₂₄, over 91 Å². The slab was cut from the bulk crystal, with 3 layers of Mg, of which the lowest is held. Its outer plane is of F. Its back has the same ending, which is held too. Its lattice is r²SCAN+rVV10's, from our DFT code. Its free atoms were relaxed in r²SCAN in VASP, to a largest force of 0.03 eV/Å.", "threshold_in_r²SCAN": {"eV": 13.8, "between_eV": [13.28, 14.01], "found": "where the spare energy vanishes, by interpolation", "the_Mg_leaves_just_above_it_as": "MgF", "ratio_to_the_frozen_removal_energy": 1.26}, "doubts": ["Some of these results are doubtful; see the notes after them."], "the_kicked_atoms": {"about": "In r²SCAN, before the kick. Bonds are judged by distance, up to 1.25 times the covalent radii's sum, but none is counted between a compound's cations, and only one for an H on a non-metal. Bader's charges scatter by about 0.1 e between like atoms.", "kicked_mass_Da": 43.3, "depth_of_the_Mg_under_the_highest_atom_Å": 0.96, "bonds_to_the_rest_Å": {"Mg–O": [2.1, 2.1, 2.1], "Mg–F": [1.96, 1.96], "F–Mg": [1.96, 1.96]}, "bonds_within_the_group_Å": {"Mg–F": [1.96]}, "in_the_way": "Going straight, a kicked Mg would pass 1.71 Å from F 76. They're 1.96 Å apart at rest, and their covalent radii sum to 1.98. So it probably has to squeeze past, and the threshold may not be a measure of its bonds alone.", "Bader_charges_e": {"the_kicked_Mg": 1.68, "the_whole_group": 0.82, "mean_of_the_atoms_that_hold_it": {"F": -0.86, "Mg": 1.68, "O": -1.66}}, "the_slab's_gap_on_these_k_points_eV": 6.27}, "frozen_removal_energy": {"about": "The energy to take the kicked atoms far away with every atom frozen, theirs and the slab's, as single points on the r²SCAN structure. The slab and the free atoms are each neutral, and each the lowest that a few starting spins led to. The other methods start from r²SCAN's electronic states, and only rVV10 has long-range dispersion. Nothing relaxes, so it's more than a desorption energy.", "eV": {"r²SCAN": 11.01, "r²SCAN+rVV10": 11.25, "PBEsol": 10.39, "RPBE": 9.05, "HSE06": 10.97}, "the_methods": "agree that it costs energy", "spread_eV": 2.19, "spread_%_of_r²SCAN's": 19.9, "moments_in_r²SCAN_μB": {"free MgF": 1, "the slab that is left": 1.0}}, "trials_in_r²SCAN": [{"kick_eV": 13.28, "outcome": "MgF comes clear, but would fall back", "after_fs": 152, "steps_calculated": 89, "highest_rise_of_the_group's_centre_Å": 5.72, "kinetic_energy_along_the_normal_eV": 0.3, "binding_that_remains_eV": 0.89, "spare_eV": -0.67, "drift_of_the_total_energy_%_of_the_kick": 0.9}, {"kick_eV": 14.01, "outcome": "MgF leaves", "after_fs": 129, "steps_calculated": 87, "highest_rise_of_the_group's_centre_Å": 5.89, "kinetic_energy_along_the_normal_eV": 1.31, "binding_that_remains_eV": 1.03, "spare_eV": 0.2, "gained_by_changes_of_spin_state_eV": 0.03, "drift_of_the_total_energy_%_of_the_kick": 0.9}, {"kick_eV": 15.72, "outcome": "MgF leaves", "after_fs": 106, "steps_calculated": 76, "highest_rise_of_the_group's_centre_Å": 5.99, "kinetic_energy_along_the_normal_eV": 3.59, "binding_that_remains_eV": 0.9, "spare_eV": 2.62, "gained_by_changes_of_spin_state_eV": 0.14, "drift_of_the_total_energy_%_of_the_kick": 0.5}], "the_slowest_flight_that_left": {"about": "In r²SCAN, after the kick of 14.01 eV. The rise, the kinetic energy and the pull are along the normal, for the centre of mass of the kicked atoms with any ligands that hung on them, less any that have broken away. Their moment is that within the PAW spheres, which hold only part of it.", "columns": ["fs", "rise_Å", "kinetic_energy_eV", "the_cell's_potential_energy_eV", "pull_back_eV_per_Å", "moment_μB"], "rows": [[6.94, 0.54, 12.55, 1.46, 4.21, 0.0], [14.3, 1.06, 10.62, 2.97, 2.67, 0.0], [21.82, 1.57, 9.54, 3.71, 1.98, 0.0], [29.54, 2.06, 8.53, 4.73, 2.13, 0.0], [37.98, 2.56, 7.42, 5.68, 2.3, 0.0], [47.43, 3.08, 6.19, 6.67, 2.46, 0.0], [56.0, 3.51, 5.11, 7.69, 2.5, 0.0], [68.31, 4.06, 3.82, 8.63, 2.25, 0.0], [80.33, 4.52, 2.87, 9.39, 1.89, 0.0], [95.18, 5.01, 2.04, 10.06, 1.51, 0.0], [113.89, 5.52, 1.5, 10.51, 0.64, 0.0]], "hardest_pull_eV_per_Å": 4.25, "at_a_rise_of_Å": 0.63, "as_MgF_comes_clear": {"angle_from_the_normal_deg": 29, "kinetic_energy_of_its_sideways_motion_eV": 0.42, "kinetic_energy_of_its_rotation_and_vibration_eV": 0.91, "kinetic_energy_of_the_slab_eV": 1.27, "largest_move_of_an_atom_of_the_slab_Å": 0.46}}, "tests_of_the_method": {"The frozen removal energy in r²SCAN on a shifted 2×2 mesh": {"eV": 11.04, "difference_eV": 0.03, "difference_%": 0.3}}, "structure": {"about": "In Å, with atoms counted from 0.", "cell": [[10.276, 0.0, 0.0], [-5.138, 8.899, 0.0], [0.0, 0.0, 20.8]], "symbols": ["F", "F", "F", "F", "F", "F", "F", "F", "F", "F", "F", "F", "Mg", "Mg", "Mg", "Mg", "Mg", "Mg", "Mg", "Mg", "Mg", "Mg", "Mg", "Mg", "O", "O", "O", "O", "O", "O", "O", "O", "O", "O", "O", "O", "Mg", "Mg", "Mg", "Mg", "Mg", "Mg", "Mg", "Mg", "Mg", "Mg", "Mg", "Mg", "O", "O", "O", "O", "O", "O", "O", "O", "O", "O", "O", "O", "Mg", "Mg", "Mg", "Mg", "Mg", "Mg", "Mg", "Mg", "Mg", "Mg", "Mg", "Mg", "F", "F", "F", "F", "F", "F", "F", "F", "F", "F", "F", "F"], "positions": [[3.424, 0.003, 2.0], [5.992, 1.486, 2.0], [-1.715, 2.969, 2.0], [0.855, 1.486, 2.0], [3.424, 5.936, 2.0], [8.561, 0.003, 2.0], [-4.283, 7.419, 2.0], [-1.714, 5.936, 2.0], [5.992, 4.452, 2.0], [0.854, 7.419, 2.0], [3.424, 2.969, 2.0], [0.854, 4.452, 2.0], [-0.002, 0.003, 2.96], [7.705, 1.486, 2.961], [2.567, 1.486, 2.961], [5.136, 0.003, 2.961], [-0.002, 5.936, 2.961], [-2.571, 4.452, 2.961], [2.567, 7.419, 2.961], [5.136, 2.969, 2.961], [2.567, 4.452, 2.961], [-0.002, 2.969, 2.961], [-2.57, 7.419, 2.961], [5.136, 5.936, 2.961], [-0.858, 1.486, 4.177], [1.711, 5.936, 4.176], [6.849, 0.003, 4.177], [4.28, 7.419, 4.176], [-0.858, 4.452, 4.177], [-0.858, 7.419, 4.177], [1.711, 0.003, 4.177], [4.28, 1.486, 4.176], [-3.427, 5.936, 4.176], [6.849, 2.969, 4.177], [4.28, 4.452, 4.177], [1.711, 2.969, 4.176], [0.854, 4.452, 5.388], [0.854, 1.486, 5.388], [3.423, 5.936, 5.388], [8.561, 0.003, 5.388], [-1.715, 2.969, 5.388], [-4.284, 7.419, 5.388], [5.992, 4.452, 5.388], [5.992, 1.486, 5.388], [0.854, 7.419, 5.388], [3.423, 2.969, 5.388], [3.423, 0.003, 5.388], [-1.715, 5.936, 5.388], [5.136, 2.969, 6.6], [5.136, 5.936, 6.599], [2.567, 1.486, 6.599], [-0.002, 0.003, 6.599], [2.567, 4.453, 6.599], [-0.002, 2.969, 6.599], [-2.571, 7.419, 6.6], [7.705, 1.486, 6.6], [-0.002, 5.936, 6.6], [2.567, 7.419, 6.599], [5.136, 0.003, 6.6], [-2.571, 4.453, 6.6], [6.848, 2.969, 7.815], [1.71, 2.97, 7.815], [1.71, 0.003, 7.815], [4.279, 7.419, 7.815], [-0.858, 7.419, 7.815], [4.279, 1.486, 7.815], [1.71, 5.936, 7.815], [-0.858, 4.453, 7.815], [6.848, 0.003, 7.816], [-0.858, 1.486, 7.815], [4.279, 4.453, 7.815], [-3.428, 5.936, 7.816], [0.854, 1.486, 8.776], [8.561, 0.003, 8.776], [3.423, 2.97, 8.775], [0.854, 7.419, 8.776], [5.992, 1.486, 8.776], [-1.714, 2.969, 8.776], [3.423, 0.003, 8.776], [5.992, 4.453, 8.776], [-1.715, 5.936, 8.776], [-4.284, 7.419, 8.776], [0.854, 4.453, 8.776], [3.423, 5.936, 8.775]], "held_atoms": [0, 1, 2, 3, 4, 5, 6, 7, 8, 9, 10, 11, 12, 13, 14, 15, 16, 17, 18, 19, 20, 21, 22, 23], "kicked_atoms": [60, 79], "direction_of_the_kick": [0, 0, 1], "moves_of_over_0.2_Å_by_the_end_of_the_trial_at_14.01_eV": {"Mg 39": [-0.04, 0.06, 0.2], "O 53": [-0.11, 0.04, 0.19], "O 55": [0.03, -0.05, 0.2], "O 58": [0.02, 0.11, 0.19], "Mg 60": [0.09, -0.15, 5.58], "Mg 65": [0.17, 0.18, 0.29], "Mg 67": [-0.24, -0.06, 0.29], "Mg 68": [-0.04, 0.2, 0.32], "Mg 69": [-0.16, 0.14, 0.32], "Mg 70": [-0.08, 0.0, -0.19], "Mg 71": [0.04, 0.07, -0.19], "F 73": [0.03, -0.05, 0.22], "F 76": [-0.08, -0.07, 0.45], "F 77": [0.08, 0.05, 0.45], "F 79": [0.96, -1.67, 6.29]}}, "notes_on_the_results": {"doubts": ["At 14.01 eV, MgF came clear with no moment, though it has an odd number of electrons when neutral. So it's probably an ion there, and the binding that remains, 1.03 eV (7% of the kick), includes the cost of making it neutral. As an ion, it may leave after a weaker kick."]}, "run_times": ["r²SCAN relaxation in VASP (84 atoms): 265 s on 16 vCPUs (AMD EPYC).", "single point in VASP (r²SCAN), 7 runs (82 to 84 atoms): 77 to 692 s each on 16 vCPUs (AMD EPYC, Intel Xeon).", "single points of a free atom or molecule in VASP, in several spin states (r²SCAN), 4 runs (2 atoms): 58 to 143 s each on 16 vCPUs (AMD EPYC, Intel Xeon).", "a leg of a r²SCAN trajectory in VASP, 7 runs (84 atoms): 2,852 to 5,844 s each on 16 vCPUs (AMD EPYC, Intel Xeon).", "single points in VASP (r²SCAN, r²SCAN+rVV10, PBEsol, RPBE), 2 runs (82 to 84 atoms): 128 to 340 s each on 16 vCPUs (AMD EPYC, Intel Xeon).", "single points of a free atom or molecule in VASP, in several spin states (r²SCAN, r²SCAN+rVV10, PBEsol, RPBE) (2 atoms): 68 s on 16 vCPUs (AMD EPYC).", "r²SCAN single point in VASP, with Bader's charges by critic2 (84 atoms): 82 s on 16 vCPUs (AMD EPYC).", "single points in VASP (r²SCAN, HSE06), 2 runs (82 to 84 atoms): 253 to 1,045 s each on 16 vCPUs (AMD EPYC).", "single points of a free atom or molecule in VASP, in several spin states (r²SCAN, HSE06) (2 atoms): 214 s on 16 vCPUs (AMD EPYC)."]}